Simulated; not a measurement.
{"material": "amorphous Ta₄₈Ti₃₁Ni₂₁", "nominal_atomic_percent": {"Ni": 21.0, "Ta": 48.0, "Ti": 31.0}, "how_its_cells_were_made": "The learned potential PET-MAD-S 1.6 cooled 6 melts of about 100 atoms (starting temperature 2200 to 2300 K) at 17 to 55 K/ps, with its pressure corrected to DFT's, to 45% of their starting temperature, and then to 300 K in a few ps. VASP, in r²SCAN at one k-point, without spin, then relaxed each glass's atoms and volume at 0 K. So fast a quench leaves more disorder than a real glass has, and the composition may really crystallise or unmix.", "cell": "Number 6 of 6. One cell's values scatter about the glass's.", "atoms_in_the_cell": {"Ni": 21, "Ta": 48, "Ti": 31}, "structure": {"method": "A learned potential's quench, relaxed in r²SCAN by VASP.", "cubic_cell_side_angstrom": 11.783, "positions_angstrom": {"Ni": [[7.65, 2.01, 8.2], [11.65, 10.72, 1.57], [1.17, 4.15, 1.12], [3.05, 5.6, 10.95], [9.04, 10.77, 1.02], [9.55, 2.06, 9.77], [8.64, 10.37, 5.5], [5.65, 0.15, 9.29], [6.99, 2.49, 5.88], [0.61, 5.98, 10.67], [1.55, 9.03, 0.97], [3.49, 8.0, 11.63], [8.47, 1.22, 0.05], [10.79, 3.14, 4.48], [10.52, 4.63, 10.66], [10.53, 3.75, 2.24], [7.29, 10.38, 3.44], [0.12, 11.71, 4.05], [6.22, 1.96, 0.95], [9.94, 7.45, 2.8], [5.44, 11.58, 2.12]], "Ta": [[1.9, 6.69, 5.28], [4.87, 7.07, 4.45], [10.59, 11.68, 11.26], [0.42, 1.16, 9.43], [5.66, 3.84, 2.38], [2.28, 2.57, 7.64], [11.07, 9.88, 9.15], [1.53, 1.32, 0.46], [11.4, 3.6, 8.38], [0.04, 1.54, 6.14], [8.68, 9.17, 10.44], [6.73, 4.97, 4.99], [1.06, 2.43, 3.03], [4.3, 11.12, 7.04], [7.84, 7.73, 4.47], [8.66, 6.46, 11.53], [7.5, 6.88, 9.22], [1.71, 10.78, 7.93], [4.17, 10.41, 3.96], [4.53, 6.79, 9.33], [4.06, 5.24, 6.61], [4.15, 3.86, 9.32], [8.81, 6.0, 6.86], [2.65, 0.78, 5.17], [2.97, 8.08, 2.89], [3.5, 8.31, 7.19], [6.21, 4.98, 11.17], [1.84, 5.69, 8.22], [11.35, 5.22, 6.26], [6.2, 7.14, 6.88], [9.89, 10.21, 3.36], [6.45, 4.48, 7.95], [0.48, 8.05, 7.31], [8.11, 3.01, 3.53], [10.4, 1.19, 2.28], [3.99, 9.97, 9.76], [6.14, 7.98, 11.51], [8.4, 3.64, 0.71], [1.53, 10.71, 10.91], [10.77, 5.87, 1.11], [9.95, 0.46, 7.82], [1.77, 3.83, 5.37], [6.15, 9.55, 5.68], [11.12, 10.43, 6.09], [1.57, 3.61, 10.35], [1.89, 9.73, 5.29], [8.71, 8.89, 7.47], [5.11, 1.95, 7.5]], "Ti": [[4.52, 6.25, 1.28], [10.49, 6.96, 9.21], [9.24, 0.86, 4.9], [4.48, 3.06, 4.98], [6.24, 9.37, 8.76], [3.15, 4.87, 3.22], [9.45, 5.33, 4.07], [10.57, 7.73, 5.25], [8.06, 11.75, 9.71], [9.16, 3.2, 6.58], [10.99, 2.71, 11.75], [6.61, 10.75, 0.04], [8.57, 4.27, 9.51], [11.04, 8.62, 0.06], [6.4, 2.34, 10.32], [0.39, 5.44, 3.4], [7.74, 0.63, 2.36], [1.96, 11.23, 2.57], [5.81, 8.75, 2.44], [7.27, 6.06, 2.17], [5.91, 0.75, 4.67], [3.18, 1.12, 9.64], [0.31, 8.47, 3.0], [7.21, 11.67, 7.08], [8.33, 8.61, 1.51], [1.64, 6.6, 0.94], [3.76, 3.42, 0.42], [3.89, 10.02, 0.92], [3.82, 1.59, 2.7], [1.72, 8.14, 9.83], [4.38, 0.69, 11.77]]}}, "density": {"method": "The volume that VASP's r²SCAN gave after the learned potential's quench.", "known_error": "Against 31 measured amorphous metals it was 3% high on average, and its root-mean-square error in a change was 9%.", "g_per_cm3": 11.6}, "resistivity": {"method": "Calculated by the Kubo–Greenwood formula, in r²SCAN without spin, by our plane-wave PAW DFT code, at 500 eV on a shifted 3×3×3 mesh. The formula's delta function is broadened to a half-width of 0.1 eV at 1/e of its height. The conductivity is averaged over the axes. The structure is VASP's relaxed one, with no thermal motion, so the temperature enters only by the Fermi function. Spin–orbit coupling, localisation beyond the cell, and a real sample's impurities, voids and surfaces are left out.", "known_error": "It narrowly missed our bar on 93 measured amorphous metals with under 40% of Mn, Fe and Co. It was about 10% low on average, and the root-mean-square error of the logarithm was 26% (32% among films), against 53% for one constant. By a split made afterwards, the 71 that are based on transition metals give 21% against 28%, with 83% of clearly different pairs in the right order, where our bar is 85%. All ten that measure over 300 µΩ cm came out at 0.4 to 0.7 of that. Only one of the 93 held nitrogen, and none was a boride or phosphide of an early transition metal.", "at_300_k_microohm_cm": 151.0, "at_other_broadenings_microohm_cm": {"0.05 eV": 153.0, "0.2 eV": 152.0, "0.4 eV": 149.0}, "notes_on_the_results": {"cautions": ["Among the checked alloys that were calculated at 100 to 200 µΩ cm, one constant did as well as this method (22%), so a small difference from another such alloy may not be real."]}}, "density_of_states": {"method": "Our sums over the same levels, in r²SCAN without spin, by our plane-wave PAW DFT code, each broadened by exp(−x²/s²) with s = 0.15 eV, and counting both spins.", "known_error": "It wasn't checked against measurements. A measured Sommerfeld coefficient is larger than the bare one, by the electrons' coupling to vibrations and spins.", "at_the_fermi_level_per_ev_and_atom": 0.99}, "run_times": ["r²SCAN ground state and Kubo–Greenwood sums in our DFT code (100 atoms): 377 s on 16 vCPUs (AMD EPYC)."]}